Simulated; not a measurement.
{"formula": "TiC", "space_group": "Fm-3m", "property": "relaxed structure and ground state", "method": {"name": "MS2", "program": "VASP 6.6.1", "in_general": "The crystal is relaxed with density functional theory in VASP, a plane-wave PAW code, using MS2, a meta-GGA functional, with spin. DFT starts from a learned potential's guess (PET-MAD or PET-OMat) where that lies near the starting structure, and from the starting structure too where the guess goes far. A few collinear magnetic orders are tried wherever a moment survives, and the relaxation keeps the starting symmetry unless such an order lowers it. All this is at 0 K, for perfectly ordered crystals, without zero-point energy, spin–orbit coupling, a Hubbard U or long-range dispersion forces. VASP gives the energies, forces and stresses, and our own optimiser moves the atoms and the cell, with the stress corrected for the finite cutoff. In our tests, runs on one structure settled in states up to 0.17 eV per atom apart, and volumes were up to 8% too small."}, "structure": {"cell": {"a": 4.321}, "sites": [["Ti", "4a", 0, 0, 0], ["C", "4b", 0.5, 0.5, 0.5]], "relaxed_in": "MS2", "starting_structure": "a measured one from the Crystallography Open Database", "before_relaxation": {"space_group": "Fm-3m", "cell": {"a": 4.328}, "sites": [["Ti", "4a", 0, 0, 0], ["C", "4b", 0.5, 0.5, 0.5]]}}, "values": {"volume_Å3_per_atom": 10.08, "density_g_per_cm3": 4.93, "formation_energy_eV_per_atom": -0.906, "band_gap_eV": 0.0, "magnetic_order": "none"}, "measured": ["Measured at an unlisted temperature: a = 4.328 Å (Acta Chemica Scandinavica A 32, 89, 1978; COD 9012564). The relaxed volume is 0.5% smaller."], "notes_on_the_results": {"notes": ["Relaxed TiC: space group Fm-3m, 2 atoms in the primitive cell, 10.08 Å³ per atom, 4.93 g/cm³", "Neighbours: Ti has 6 C at 2.16 Å and 12 Ti at 3.06 Å [TiC₆ octahedron]. C has 6 Ti at 2.16 Å.", "Formation energy: −0.906 eV per atom, from hcp Ti (space group P6_3/mmc) and graphite (space group P6_3/mmc).", "Magnetism: no moments. No lower state came from starting with parallel spins.", "Band gap (MS2): none, so it is a metal. Its electrons could fill whole bands, but these overlap the next by at least 1.33 eV. The density of states at the Fermi level, averaged over about 0.1 eV, is 0.13 per eV per atom."]}, "run_times": {"this_calculation": ["VASP, MS2 single point, 3 runs (2 atoms, light settings): from 16 s (2,000 k-points) to 34 s (2,000 k-points, spin-polarised) on 4 vCPUs (AMD EPYC), summing to 71 s.", "The learned potential PET-OMat, finite-difference Hessian to precondition DFT's relaxation, 2 runs (2 atoms): 12 to 13 s each on 4 vCPUs.", "VASP, MS2 relaxation, 2 runs (2 atoms, 3 steps): 52 s (13×13×13 k-mesh) and 59 s (17×17×17 k-mesh) on 4 vCPUs (AMD EPYC).", "VASP, MS2 single point with band energies (2 atoms, 13×13×13 k-mesh, bands at 177 k-points): 48 s on 4 vCPUs (AMD EPYC).", "Together these used 17 vCPU-minutes."]}}